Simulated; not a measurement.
{"formula": "Hf2BCl2", "space_group": "R-3m", "property": "electric field gradients and quadrupole couplings", "method": {"name": "r²SCAN+rVV10", "program": "dft", "known_error": "In our tests on 74 crystals, 83 quadrupole couplings of various elements lay typically 10% from the measured ones, and within 25% four times in five, though small ones can be far off."}, "notes": ["The gradients are for atoms at rest. Vzz is the tensor's principal value of largest size. A coupling is the size of eQVzz/h, for the isotope's tabulated quadrupole moment Q (Stone, IAEA, INDC(NDS)-0833, 2021).", "Spin–orbit coupling is left out, which can move the gradients at and beside Hf. In our tests it moved some heavy elements' by next to nothing, and Bi's in Bi₂Se₃ by over half."], "caution": "Some of these results are doubtful; see the notes after them.", "structure": {"cell": {"a": 3.456, "c": 26.927}, "sites": [["Hf", "6c", 0, 0, 0.3795], ["B", "3a", 0, 0, 0], ["Cl", "6c", 0, 0, 0.2228]], "relaxed_in": "r²SCAN+rVV10", "starting_structure": "a calculated one from the Alexandria database"}, "values": {"sites": {"Hf": {"Vzz_1e21_V_per_m2": 4.32, "asymmetry": 0.0, "isotope": "177Hf", "quadrupole_coupling_size_MHz": 352, "highest_NQR_line_MHz": 75.4}, "B": {"Vzz_1e21_V_per_m2": 0.08, "asymmetry": 0.0, "isotope": "11B", "quadrupole_coupling_size_MHz": 0.077, "highest_NQR_line_MHz": 0.038}, "Cl": {"Vzz_1e21_V_per_m2": 0.81, "asymmetry": 0.0, "Vzz_axis": "along c", "isotope": "35Cl", "quadrupole_coupling_size_MHz": 1.6, "highest_NQR_line_MHz": 0.798}}}, "ground_state": {"method": "r²SCAN+rVV10", "program": "dft", "energy_above_hull_meV_per_atom": 0, "magnetic_order": "none"}, "notes_on_the_results": {"notes": ["By Löwdin's projections, Cl's p orbital along the axis of Vzz holds 1.78 electrons, and the two across it 1.78 each on average. These counts move charge from anions to cations, so they compare only between sites with like neighbours, and to about 0.03 electron. In our tests an imbalance of under 0.2 electron followed the gradient poorly.", "At Hf and B, a coarser mesh of k-points may change the gradient by up to a quarter, or by 0.04 × 10²¹ V/m² where it is small."]}, "run_times": {"this_property": ["r²SCAN+rVV10 single point with electric field gradients, 2 runs (5 atoms): 15 s (2,700 k-points) and 17 s (4,563 k-points) on 16 vCPUs (Intel Xeon).", "r²SCAN+rVV10 single point (5 atoms, 1,024 k-points): 25 s on 4 vCPUs (Intel Xeon).", "Together these used 10 vCPU-minutes."]}}